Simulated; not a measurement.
{"series": "Core levels after adsorption of the compounds MCl3 on bare Rh(111)", "what_changes": "the central atom M", "about": "These values are gathered from the members' own records, and the series may have further members that aren't given here. A pair of members is compared in the methods that have both. The methods disagree on it if two put it in opposite orders, each by more than any stated margin, and it's otherwise too close to tell if one is within that margin. Signs are counted likewise. A percentage is null where the mean size is within the margin. Agreement between methods doesn't show that they're right.", "quantities": [{"quantity": "shift of the named atom's line from the free molecule's, in eV", "methods_and_checks": ["Plane-wave PAW DFT in VASP 6.6.1, as the difference of total energies with and without a core hole, corrected on a surface for the hole's periodic images. Each functional takes the same structure, which r²SCAN+rVV10 in our DFT code relaxed, mostly from a learned potential's proposal. Each element's binding energies are tied to one measured line, so the functionals' agreement on their size shows little, and it's their changes between members that test them. The runs have a frozen core, and on our test molecules r²SCAN's 2p shifts of Al, Si, P and S were on average 6 to 7% larger than all-electron PySCF's, by up to 0.6 eV, and some metals' were off by as large a share or more. A small shift whose initial- and final-state parts nearly cancel can be off by a larger one. A member with unlike atoms of an element gives the sort that its note names. Unless the quantity names an element, that atom can be of another element from one member to the next, as the one that binds comes first. Outside metals each face has its own zero, its vacuum level, so a change of binding energy between faces includes that of their potentials, and spectra wouldn't show it as it stands. Members can differ in their site and coverage, and their own records have the known errors."], "members": [{"member": "BCl3", "note": "1s of B in BCl3, bonded to 3 Cl, and to Rh of the surface; counted from free BCl3's B bonded to 3 Cl; its sort is unchecked against measurements", "r²SCAN": -3.94, "RPBE": -3.81, "PBEsol": -3.55}, {"member": "AlCl3", "note": "2p3/2 of Al in AlCl3, bonded to 3 Cl, and to 3 Rh of the surface; counted from free AlCl3's Al bonded to 3 Cl; its sort is unchecked against measurements", "r²SCAN": -3.91, "RPBE": -3.88, "PBEsol": -3.68}, {"member": "PCl3", "note": "2p3/2 of P in PCl3, bonded to 3 Cl, and to Rh of the surface; counted from free PCl3's P bonded to 3 Cl; its sort is unchecked against measurements", "r²SCAN": -2.74, "RPBE": -2.82, "PBEsol": -2.57}, {"member": "InCl3", "note": "3d5/2 of In in InCl3, bonded to 3 Cl, and to 3 Rh of the surface; counted from free InCl3's In bonded to 3 Cl; its sort is unchecked against measurements", "r²SCAN": -4.18, "RPBE": -4.19, "PBEsol": -3.99}], "agreement": {"margin": 0.1, "all methods": {"on_each_member's_sign": {"agree": 4, "disagree": 0}, "on_each_pair's_order": {"agree": 5, "disagree": 0, "too_close_to_tell": 1}}, "RPBE against r²SCAN": {"on_each_member's_sign": {"agree": 4, "disagree": 0}, "on_each_pair's_order": {"agree": 5, "disagree": 0, "too_close_to_tell": 1}, "mean_difference": 0.0175, "mean_absolute_difference_as_percent_of_the_mean_size": 1.7, "mean_absolute_difference_in_changes_between_members_as_percent_of_their_mean_size": 15.4}, "PBEsol against r²SCAN": {"on_each_member's_sign": {"agree": 4, "disagree": 0}, "on_each_pair's_order": {"agree": 5, "disagree": 0, "too_close_to_tell": 1}, "mean_difference": 0.245, "mean_absolute_difference_as_percent_of_the_mean_size": 6.6, "mean_absolute_difference_in_changes_between_members_as_percent_of_their_mean_size": 16.1}}}, {"quantity": "Cl 2p3/2 binding energy from the Fermi level, in eV", "methods_and_checks": ["Plane-wave PAW DFT in VASP 6.6.1, as the difference of total energies with and without a core hole, corrected on a surface for the hole's periodic images. Each functional takes the same structure, which r²SCAN+rVV10 in our DFT code relaxed, mostly from a learned potential's proposal. Each element's binding energies are tied to one measured line, so the functionals' agreement on their size shows little, and it's their changes between members that test them. The runs have a frozen core, and on our test molecules r²SCAN's 2p shifts of Al, Si, P and S were on average 6 to 7% larger than all-electron PySCF's, by up to 0.6 eV, and some metals' were off by as large a share or more. A small shift whose initial- and final-state parts nearly cancel can be off by a larger one. A member with unlike atoms of an element gives the sort that its note names. Unless the quantity names an element, that atom can be of another element from one member to the next, as the one that binds comes first. Outside metals each face has its own zero, its vacuum level, so a change of binding energy between faces includes that of their potentials, and spectra wouldn't show it as it stands. Members can differ in their site and coverage, and their own records have the known errors."], "members": [{"member": "BCl3", "note": "2p3/2 of Cl in BCl3, bonded to B, and to Rh of the surface; its sort is unchecked against measurements", "r²SCAN": 199.04, "RPBE": 199.07, "PBEsol": 199.06}, {"member": "AlCl3", "note": "2p3/2 of Cl in AlCl3, bonded to Al, and to Rh of the surface; its sort is unchecked against measurements", "r²SCAN": 198.52, "RPBE": 198.54, "PBEsol": 198.52}, {"member": "PCl3", "note": "2p3/2 of Cl in PCl3, bonded to P, and to Rh of the surface; its sort is unchecked against measurements", "r²SCAN": 199.15, "RPBE": 199.11, "PBEsol": 199.11}, {"member": "GaCl3", "note": "2p3/2 of Cl in GaCl3, bonded to Ga, and to Rh of the surface; its sort is unchecked against measurements", "r²SCAN": 198.07, "RPBE": 198.12, "PBEsol": 198.12}, {"member": "InCl3", "note": "2p3/2 of Cl in InCl3, bonded to In, and to Rh of the surface; its sort is unchecked against measurements", "r²SCAN": 197.68, "RPBE": 197.72, "PBEsol": 197.73}], "agreement": {"margin": 0.1, "all methods": {"on_each_member's_sign": {"agree": 5, "disagree": 0}, "on_each_pair's_order": {"agree": 9, "disagree": 0, "too_close_to_tell": 1}}, "RPBE against r²SCAN": {"on_each_member's_sign": {"agree": 5, "disagree": 0}, "on_each_pair's_order": {"agree": 9, "disagree": 0, "too_close_to_tell": 1}, "mean_difference": 0.02, "mean_absolute_difference_as_percent_of_the_mean_size": 0.0, "mean_absolute_difference_in_changes_between_members_as_percent_of_their_mean_size": 5.1}, "PBEsol against r²SCAN": {"on_each_member's_sign": {"agree": 5, "disagree": 0}, "on_each_pair's_order": {"agree": 9, "disagree": 0, "too_close_to_tell": 1}, "mean_difference": 0.016, "mean_absolute_difference_as_percent_of_the_mean_size": 0.0, "mean_absolute_difference_in_changes_between_members_as_percent_of_their_mean_size": 5.9}}}, {"quantity": "shift from the substrate's own line, of a surface atom that the species has changed, in eV", "methods_and_checks": ["Plane-wave PAW DFT in VASP 6.6.1, as the difference of total energies with and without a core hole, corrected on a surface for the hole's periodic images. Each functional takes the same structure, which r²SCAN+rVV10 in our DFT code relaxed, mostly from a learned potential's proposal. Each element's binding energies are tied to one measured line, so the functionals' agreement on their size shows little, and it's their changes between members that test them. The runs have a frozen core, and on our test molecules r²SCAN's 2p shifts of Al, Si, P and S were on average 6 to 7% larger than all-electron PySCF's, by up to 0.6 eV, and some metals' were off by as large a share or more. A small shift whose initial- and final-state parts nearly cancel can be off by a larger one. A member with unlike atoms of an element gives the sort that its note names. Unless the quantity names an element, that atom can be of another element from one member to the next, as the one that binds comes first. Outside metals each face has its own zero, its vacuum level, so a change of binding energy between faces includes that of their potentials, and spectra wouldn't show it as it stands. Members can differ in their site and coverage, and their own records have the known errors."], "members": [{"member": "BCl3", "note": "3d5/2 of surface Rh bonded to 9 Rh, and to B of the species; its sort is unchecked against measurements", "r²SCAN": -0.17, "RPBE": -0.19, "PBEsol": -0.22}, {"member": "AlCl3", "note": "3d5/2 of surface Rh bonded to 9 Rh, and to Cl and Al of the species; its sort is unchecked against measurements", "r²SCAN": -0.22, "RPBE": -0.24, "PBEsol": -0.24}, {"member": "PCl3", "note": "3d5/2 of surface Rh bonded to 9 Rh, and to P of the species; its sort is unchecked against measurements", "r²SCAN": 0.29, "RPBE": 0.21, "PBEsol": 0.17}, {"member": "GaCl3", "note": "3d5/2 of surface Rh bonded to 9 Rh, and to Ga of the species; its sort is unchecked against measurements", "r²SCAN": -0.23, "RPBE": -0.26, "PBEsol": -0.28}, {"member": "InCl3", "note": "3d5/2 of surface Rh bonded to 9 Rh, and to Cl of the species; its sort is unchecked against measurements", "r²SCAN": -0.23, "RPBE": -0.25, "PBEsol": -0.24}], "agreement": {"margin": 0.1, "all methods": {"on_each_member's_sign": {"agree": 5, "disagree": 0}, "on_each_pair's_order": {"agree": 4, "disagree": 0, "too_close_to_tell": 6}}, "RPBE against r²SCAN": {"on_each_member's_sign": {"agree": 5, "disagree": 0}, "on_each_pair's_order": {"agree": 4, "disagree": 0, "too_close_to_tell": 6}, "mean_difference": -0.034, "mean_absolute_difference_as_percent_of_the_mean_size": 14.9, "mean_absolute_difference_in_changes_between_members_as_percent_of_their_mean_size": 11.8}, "PBEsol against r²SCAN": {"on_each_member's_sign": {"agree": 5, "disagree": 0}, "on_each_pair's_order": {"agree": 4, "disagree": 0, "too_close_to_tell": 6}, "mean_difference": -0.05, "mean_absolute_difference_as_percent_of_the_mean_size": 21.9, "mean_absolute_difference_in_changes_between_members_as_percent_of_their_mean_size": 22.7}}}]}